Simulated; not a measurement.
{"formula": "CaYRhGe2", "space_group": "C2/m", "property": "electric field gradients and quadrupole couplings", "method": {"name": "r²SCAN", "program": "dft", "known_error": "In our tests on 74 crystals, 83 quadrupole couplings of various elements lay typically 10% from the measured ones, and within 25% four times in five, though small ones can be far off."}, "notes": ["The gradients are for atoms at rest. Vzz is the tensor's principal value of largest size. A coupling is the size of eQVzz/h, for the isotope's tabulated quadrupole moment Q (Stone, IAEA, INDC(NDS)-0833, 2021). A site's number counts its element's sites in the structure's order."], "caution": "Some of these results are doubtful; see the notes after them.", "values": {"sites": {"Ca": {"Vzz_1e21_V_per_m2": -1.35, "asymmetry": 0.28, "Vzz_axis": "towards a neighbouring Ge", "isotope": "43Ca", "quadrupole_coupling_size_MHz": 1.33, "highest_NQR_line_MHz": 0.283}, "Y": {"Vzz_1e21_V_per_m2": 0.62, "asymmetry": 0.28}, "Rh": {"Vzz_1e21_V_per_m2": -5.37, "asymmetry": 0.99}, "Ge1": {"Vzz_1e21_V_per_m2": 8.45, "asymmetry": 0.92, "isotope": "73Ge", "quadrupole_coupling_size_MHz": 40.0, "highest_NQR_line_MHz": 6.19}, "Ge2": {"Vzz_1e21_V_per_m2": -9.46, "asymmetry": 0.99, "isotope": "73Ge", "quadrupole_coupling_size_MHz": 44.8, "highest_NQR_line_MHz": 6.85}}}, "structure": {"cell": {"a": 10.778, "b": 4.329, "c": 10.248, "beta": 118.27}, "sites": [["Ca", "4i", 0.1826, 0, 0.1056], ["Y", "4i", 0.005, 0, 0.3275], ["Rh", "4i", 0.268, 0, 0.6185], ["Ge", "4i", 0.3565, 0, 0.433], ["Ge", "4i", 0.493, 0, 0.1277]], "relaxed_in": "r²SCAN", "starting_structure": "a calculated one from the Open Quantum Materials Database"}, "ground_state": {"method": "r²SCAN", "program": "dft", "energy_above_hull_meV_per_atom": 7, "magnetic_order": "none"}, "notes_on_the_results": {"notes": ["At Y, Rh, Ge1 and Ge2, a coarser mesh of k-points may change the gradient by up to a quarter, or by 0.04 × 10²¹ V/m² where it is small.", "Where the asymmetry is near 1, Vzz's sign and axis say little."]}, "run_times": {"this_property": ["r²SCAN single point with electric field gradients, 2 runs (10 atoms): 24 s (960 k-points) and 37 s (2,304 k-points) on 16 vCPUs (AMD EPYC)."]}}